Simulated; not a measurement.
{"formula": "LiAuGa2Te4", "space_group": "I-4", "property": "spin–orbit splittings at the band edges", "method": {"name": "r²SCAN with spin–orbit coupling", "program": "dft", "known_error": "In our tests on 11 semiconductors with no atom heavier than tellurium, r²SCAN's split-off energies were typically 5% under the measured ones (in Carrier and Wei, arXiv:cond-mat/0403409), while its gaps are usually too narrow, and its spin splittings have had only one test against measurement (Sakano et al., arXiv:1205.3005)."}, "notes": ["The bands, and so the gap, were made self-consistent with spin–orbit coupling, with no atom moved.", "The remaining notes are on the crystal's structure and ground state.", "Without spin–orbit coupling, a narrow gap in r²SCAN+rVV10 of a compound of Sb, Te, Hg or Tl can be too wide as well as too narrow.", "With spin–orbit coupling a gap in r²SCAN+rVV10 is usually too narrow, so it needn't be nearer the real one than the gap without."], "values": {"r²SCAN_gap_without_the_coupling_eV": 1.07, "r²SCAN_gap_with_the_coupling_eV": 0.87, "valence_top_at": "Γ", "conduction_bottom_at": "Γ", "valence_split_off_energy_eV": 0.59, "valence_spin_splitting_meV": 0, "valence_spin_splitting_coefficient_α_eV_Å": 0.18, "conduction_spin_splitting_meV": 0, "conduction_spin_splitting_coefficient_α_eV_Å": 0.27}, "structure": {"cell": {"a": 6.252, "c": 11.999}, "sites": [["Li", "2a", 0, 0, 0], ["Au", "2c", 0, 0.5, 0.25], ["Ga", "2b", 0, 0, 0.5], ["Ga", "2d", 0, 0.5, 0.75], ["Te", "8g", 0.2382, 0.252, 0.6237]], "relaxed_in": "r²SCAN+rVV10", "starting_structure": "a calculated one from the Open Quantum Materials Database"}, "ground_state": {"method": "r²SCAN+rVV10", "program": "dft", "energy_above_hull_meV_per_atom": 24, "magnetic_order": "none"}, "notes_on_the_results": {"notes": ["Without the coupling, the valence edge at Γ has three levels within 66 meV. With it, the second pair of levels there lies 52 meV lower than the first, and the third 619 meV lower. That fits one threefold level which the crystal field has split, with a split-off energy of 591 meV, though the levels' orbitals weren't examined.", "Without the coupling, the conduction edge isn't a threefold level that lies clear of the other bands, so it gets no split-off energy.", "Spins at the valence edge: the band's two branches lie within 1 meV of each other. Near Γ they part by 2αk, with a linear coefficient α of 0.18 eV Å across [0 0 1] and next to nothing along it. The spins turn the opposite way to k as k goes round the point, in Dresselhaus's pattern. Their component along any one axis makes up at most 50% of their squared length, with each direction of k weighted by its splitting squared. Rashba's pattern makes up 0% of the spins' squared length, with the same weights.", "Spins at the conduction edge: the band's two branches lie within 1 meV of each other. Near Γ they part by 2αk, with a linear coefficient α of 0.27 eV Å across [0 0 1] and next to nothing along it. The spins turn the opposite way to k as k goes round the point, in Dresselhaus's pattern. Their component along any one axis makes up at most 50% of their squared length, with each direction of k weighted by its splitting squared. Rashba's pattern makes up 0% of the spins' squared length, with the same weights."]}, "run_times": {"this_property": ["r²SCAN single point, 2 runs (8 atoms): 9 s (36 k-points) and 10 s (200 k-points) on 4 vCPUs.", "r²SCAN single point with band energies, 2 runs (8 atoms, 36 k-points): 7 s (bands at 18 k-points) and 12 s (bands at 62 k-points) on 4 vCPUs (AMD EPYC).", "r²SCAN+SOC single point with band energies (8 atoms, 36 k-points, with a search for the band edges over many further k-points): 28 s on 16 vCPUs (Intel Xeon).", "Together these used 10 vCPU-minutes."]}}